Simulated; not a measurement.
{"formula": "CsCrO3F", "space_group": "Cc", "property": "effective masses", "method": {"name": "r²SCAN without spin–orbit coupling or phonons, as the bare bands' conductivity masses, averaged over each edge's carriers at 300 K", "program": "The DFT code and BoltzTraP2 26.3.1"}, "notes": ["A carrier's mass is the harmonic mean over directions.", "The distance to the next band is the least at one k-point, among the states within 0.1 eV of the edge.", "A density-of-states mass gives the effective density of states at 300 K, and can lie under the conductivity mass where a band isn't parabolic.", "The remaining notes are on the crystal's structure and ground state.", "In a chromate or an alkali metal's vanadate, the gap in r²SCAN can be too wide, as four were by 15 to 23% in our tests."], "caution": "Some of these results are doubtful; see the notes after them.", "values": {"electron_mass_mₑ": 14, "electron_masses_by_direction_mₑ": {"at 2° from the normal to the bc plane": 11, "at 2° from c": 12, "along b": 26}, "electron_density_of_states_mass_mₑ": 11, "effective_density_of_conduction_states_at_300_K_per_cm3": 9.6e+20, "conduction_bottom_at": "Γ", "distance_to_the_next_conduction_band_eV": 0.0, "hole_mass_mₑ": 9.9, "hole_masses_by_direction_mₑ": {"along a": 7.2, "along b": 9.0, "normal to the ab plane": 19}, "hole_density_of_states_mass_mₑ": 7.7, "effective_density_of_valence_states_at_300_K_per_cm3": 5.4e+20, "valence_top_at": "Γ", "distance_to_the_next_valence_band_eV": 0.0}, "structure": {"cell": {"a": 8.13, "b": 7.956, "c": 8.242, "beta": 118.37}, "sites": [["Cs", "4a", 0, 0.1398, 0], ["Cr", "4a", 0.0137, 0.3455, 0.5033], ["O", "4a", 0.0993, 0.2249, 0.4064], ["O", "4a", 0.1725, 0.4665, 0.6479], ["O", "4a", 0.4233, 0.2657, 0.1024], ["F", "4a", 0.3375, 0.0285, 0.8351]], "relaxed_in": "r²SCAN", "starting_structure": "a calculated one from the Materials Project"}, "ground_state": {"method": "r²SCAN", "program": "dft", "energy_above_hull_meV_per_atom": 0, "magnetic_order": "none"}, "notes_on_the_results": {"notes": ["The remaining notes are on the crystal's structure and ground state.", "The crystal's relaxation moved far from the starting structure."], "on_the_method": {"known_error": "We have no test on bands as narrow as its electrons' and holes', whose masses depend strongly on the functional, and whose real carriers often hop as small polarons."}}, "run_times": {"this_property": ["r²SCAN single point with band energies, 2 runs (12 atoms, 36 k-points): 13 s (bands at 16 k-points) and 28 s (bands at 70 k-points) on 4 vCPUs (Intel Xeon).", "r²SCAN single point with band energies, 3 runs (12 atoms, 36 k-points): from 10 s (bands at 278 k-points) to 27 s (bands at 320 k-points) on 16 vCPUs, summing to 63 s.", "BoltzTraP2, band interpolation and Boltzmann transport (12 atoms, 6 bands, 344 irreducible k-points): 6 s on 4 vCPUs (Intel Xeon).", "Together these used 20 vCPU-minutes."]}}